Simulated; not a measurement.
{"formula": "La3ZnSi2", "space_group": "Pnma", "property": "relaxed structure and formation energy", "method": {"name": "r²SCAN", "program": "dft", "known_error": "On alloys and other crystals with few anions or none in our tests, it missed measured formation enthalpies by 0.05 eV per atom and volumes by 1.5% on average. Its competing phases and elements may have used any of our builds. Put on one zero, their energies agreed within 0.13 meV per atom in nine of ten, but about one magnetic run in fifty ended in another state."}, "notes": ["A learned potential took the relaxation's first steps, and DFT finished it. No distortion of lower symmetry was looked for, except any that an order of spins or orbitals brings, so the crystal may be unstable against one.", "The hull is built from a list of measured and predicted phases of these elements, in the same method. Most of those were relaxed by a learned potential and then loosely by DFT, which in a few left the potential's cell as it was.", "The states at the Fermi level are averaged over about 0.1 eV.", "A label such as La1 counts that element's sites, in the structure's order.", "The formation energy is relative to double hcp La, hcp Zn and diamond Si.", "Our list of phases has no other structure of this formula, so none was compared.", "r²SCAN can give a metal moments that are too large, or that the real one lacks, and can choose the wrong order."], "values": {"formation_energy_eV_per_atom": -0.665, "energy_above_hull_meV_per_atom": 22, "cohesive_energy_eV_per_atom": 4.43, "band_gap_eV": 0.0, "states_at_fermi_level_per_eV_per_atom": 0.47, "unenhanced_sommerfeld_coefficient_mJ_per_K2_per_mol_of_atoms": 1.11, "density_g_per_cm3": 5.59, "volume_Å3_per_atom": 26.63, "magnetic_order": "ferromagnetic", "kind_of_order_is_decided_in_this_method": true, "net_moment_μB_per_formula_unit": 0.95, "dimensions_of_bonding": 3, "is_polar": false, "nearest_neighbours_Å": {"Zn–Si": 2.53, "La–Zn": 3.08, "La–Si": 3.14}, "neighbours": {"La1": "1 Zn at 3.12 Å, 5 Si (2 at 3.15, 2 at 3.29 and 1 at 3.40 Å) and 5 La (2 at 3.85 and 3 at 3.94 Å)", "La2": "2 Zn at 3.08 Å, 5 Si (3 at 3.16, 1 at 3.30 and 1 at 3.98 Å) and 5 La (2 at 3.66, 2 at 3.94 and 1 at 3.95 Å)", "La3": "5 Si (1 at 3.14, 2 at 3.22 and 2 at 3.23 Å), 3 Zn (2 at 3.27 and 1 at 3.29 Å) and 6 La at 3.66 to 3.99 Å", "Zn": "3 Si at 2.53 Å and 6 La at 3.08 to 3.29 Å", "Si1": "1 Zn at 2.53 Å and 8 La (7 at 3.15 to 3.40 and 1 at 3.98 Å)", "Si2": "2 Zn at 2.53 Å (116° apart) and 7 La at 3.14 to 3.30 Å"}, "lowest_mixture_of_other_formulas": [{"formula": "La4Si3", "space_group": "I-43d", "share_of_atoms": 0.583, "formation_energy_eV_per_atom": -0.762, "structure_is_by_analogy": true}, {"formula": "La3Zn2Si2", "space_group": "Immm", "share_of_atoms": 0.292, "formation_energy_eV_per_atom": -0.66, "structure_is_by_analogy": true}, {"formula": "LaZn2", "space_group": "Imma", "share_of_atoms": 0.125, "formation_energy_eV_per_atom": -0.4, "structure_is_from": "the Materials Project"}], "energy_above_that_mixture_meV_per_atom": 22}, "structure": {"cell": {"a": 12.232, "b": 4.31, "c": 12.124}, "sites": [["La", "4c", 0.0609, 0.25, 0.1161], ["La", "4c", 0.1945, 0.25, 0.797], ["La", "4c", 0.3786, 0.25, 0.0643], ["Zn", "4c", 0.1371, 0.25, 0.362], ["Si", "4c", 0.3022, 0.25, 0.4872], ["Si", "4c", 0.4635, 0.25, 0.8195]], "relaxed_in": "r²SCAN", "before_relaxation": {"source": "a calculated one from the Alexandria database", "space_group": "Pnma", "cell": {"a": 12.233, "b": 4.317, "c": 11.942}, "sites": [["La", "4c", 0.0592, 0.25, 0.1141], ["La", "4c", 0.1972, 0.25, 0.7936], ["La", "4c", 0.3772, 0.25, 0.0645], ["Zn", "4c", 0.1355, 0.25, 0.3617], ["Si", "4c", 0.3031, 0.25, 0.4879], ["Si", "4c", 0.4663, 0.25, 0.817]]}}, "notes_on_the_results": {"notes": ["The relaxed crystal is itself among the listed phases, one from Alexandria."]}, "run_times": {"relaxation_and_ground_state": ["The learned potential PET-MAD, first guess at the structure, which DFT may not use (24 atoms): 10 s on 4 vCPUs (AMD EPYC).", "r²SCAN single point (24 atoms, 20 k-points, spin-polarised): 65 s on 4 vCPUs (AMD EPYC).", "r²SCAN single point, 16 runs: from 14 s (24 atoms, 84 k-points, light settings) to 3.9 min (96 atoms, 24 k-points, spin-polarised, light settings) on 16 vCPUs (AMD EPYC), summing to 21 min.", "r²SCAN relaxation, 4 runs (spin-polarised): from 57 s (24 atoms, 81 k-points, 5 steps) to 5.2 min (48 atoms, 42 k-points, 6 steps) on 16 vCPUs (AMD EPYC), summing to 11 min.", "r²SCAN single point with band energies (24 atoms, 128 k-points, bands at 74 k-points, spin-polarised): 1.9 min on 16 vCPUs (AMD EPYC).", "Together these used 9.2 vCPU-hours."]}}